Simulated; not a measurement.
{"formula": "CuScO2", "space_group": "P6_3/mmc", "property": "point defect", "of": {"defect": "Cl on O's site"}, "method": {"name": "HSE06 supercell at one k-point, with the atoms held where r²SCAN left them after a search in PBEsol, and corrected for its size", "program": "VASP 6.6.1, with our DFT code for the band gap and the permittivities, and pydefect 0.10.1 for the correction", "known_error": "Twenty donors' levels were 0.13 eV from measured ones on average, but the eight deeper than 0.1 eV were 0.3 off and the worst 1.2."}, "notes": ["Charges from +1 to −3 were calculated, in a supercell of 72 atoms whose images lie 9.6 Å apart. There, at one mean-value k-point, away from Γ, VASP relaxed 18 defect structures with PBEsol, and then, with r²SCAN, the best at each charge that the defect held. A relaxation stops, often at its first step in the second functional, once it is predicted to gain under 4 meV more in the first or 8 meV in the second, and that gain is counted. One that runs out of steps may have up to 50 meV left. The size correction (after Kumagai and Oba) uses a static permittivity of 8.0 to 14.7 by axis.", "A charge more negative than −1 would be unusual for this defect, and isn't counted. Its last electrons may be trapped on the host's atoms beside it.", "Only the nearest neighbours are listed, so longer bonds may be left out.", "The remaining notes are on the crystal's structure and ground state.", "r²SCAN binds monovalent Cu in oxides too weakly against divalent Cu and the metal, by about 0.1 eV for each Cu atom in our test against measurement. So it makes Cu₂O unstable against CuO and Cu, though the real one is stable.", "r²SCAN puts Cu's and Ag's filled d levels too high, so such a compound's gap is typically 0.8 to 1.5 eV too narrow, and can close."], "caution": "Some of these results are doubtful; see the notes after them.", "values": {"host_band_gap_eV": 3.67, "stable_charges": [1, -1], "further_charges_may_be_stable": true, "transition_levels": [{"charges": "+1/-1", "above_valence_band_eV": 2.83, "below_conduction_band_eV": 0.84}]}, "structure": {"cell": {"a": 3.216, "c": 11.351}, "sites": [["Cu", "2c", "1/3", "2/3", 0.25], ["Sc", "2a", 0, 0, 0], ["O", "4f", "1/3", "2/3", 0.0895]], "relaxed_in": "r²SCAN", "starting_structure": "a measured one from the Crystallography Open Database"}, "ground_state": {"method": "r²SCAN", "program": "our DFT code", "energy_above_hull_meV_per_atom": 12, "magnetic_order": "none"}, "notes_on_the_results": {"notes": ["VASP then ran HSE06 on five of the defect's structures and on the perfect cell, with the atoms held. Those are the states that were stable in r²SCAN or might become so, and the hybrid hasn't tested any other charge. The valence-band top is the perfect cell's highest level, moved by r²SCAN's step from its k-point to the true top, and the gap of 3.7 eV is HSE06's by our DFT code.", "The study in r²SCAN has these doubts. At a charge of −3, but for the move of the conduction-band bottom to HSE06's, electrons are bound hardly more deeply than in the perfect crystal, if at all, and may lie on the host. So that charge isn't counted. Whether a charge more negative than −1 is stable isn't known, since that turns on an energy that this method can't give. The hybrid ran only on its structures, so a level beside a charge of −3 isn't settled here either.", "As the Fermi level rises through the gap, the defect's charge seems to go from +1 to −1, then −3. (+1/−1) lies 2.83 eV above the valence-band top and 0.84 eV below the conduction-band bottom. It takes more than one electron at once, but there the charge 0 lies 0.05 eV higher, so near that a negative U isn't shown. (−1/−3) isn't settled, and came out 3.00 eV above the valence-band top and 0.67 eV below the conduction-band bottom. It takes more than one electron at once (negative U), and there the charge −2 lies 0.23 eV higher.", "Counting from the valence-band top, the study from r²SCAN's energies, in the same gap, has (+1/−1) at 2.64 eV; (−1/−3) at 2.79 eV. Not all of that study's levels are settled.", "At a charge of +1, it has 1 Cu at 2.17 Å and 3 Sc at 2.58 to 2.65 Å, where O had 1 Cu at 1.82 Å and 3 Sc at 2.12 Å, and lies 0.6 Å off the site, and one Cu atom has moved 1.2 Å off its site. At a charge of −1, it has 1 Cu at 2.16 Å and 3 Sc at 2.57 to 2.76 Å, where O had 1 Cu at 1.82 Å and 3 Sc at 2.12 Å, and lies 0.5 Å off the site, and one Cu atom has moved 1.2 Å off its site. At a charge of −3, it has 1 Cu at 2.24 Å and 3 Sc at 2.60 to 2.80 Å, where O had 1 Cu at 1.82 Å and 3 Sc at 2.12 Å, and lies 0.6 Å off the site, and one Cu atom has moved 1.5 Å away from the defect's site.", "HSE06 often makes so wide a gap too narrow, by a few tenths of an eV or, in the widest, by over 2 eV, so levels may lie further from one edge or both than is given, and one just inside the true gap may be missed."]}, "run_times": {"this_property": ["Our DFT code, r²SCAN single point (8 atoms, 98 k-points): 5 s on 4 vCPUs (AMD EPYC).", "Our DFT code, HSE06 single point with band energies (8 atoms, 98 k-points, bands at 4 k-points): 30 s on 16 vCPUs (AMD EPYC).", "Our DFT code, r²SCAN single point with band energies (8 atoms, 243 k-points, bands at 4 k-points): 5 s on 4 vCPUs (AMD EPYC).", "Our DFT code, r²SCAN DFPT Γ-point phonons, permittivity and Born charges with their ground state (8 atoms, 243 k-points, further k-points of its own for the field's response): 18 s on 16 vCPUs (AMD EPYC).", "pydefect, finite-size charge corrections, 23 runs: 2 to 4 s each on 4 vCPUs, summing to 58 s.", "Its runs, timed or not, include those on the perfect crystal, and the semilocal search for the defect's structures."]}}